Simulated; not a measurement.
{"formula": "LaB4", "space_group": "P4/mbm", "property": "relaxed structure and ground state", "method": {"name": "rVV10", "program": "VASP 6.6.1", "in_general": "The crystal is relaxed with density functional theory in VASP, a plane-wave PAW code, using rVV10, a nonlocal van der Waals functional, with spin. DFT starts from a learned potential's guess (PET-MAD or PET-OMat) where that lies near the starting structure, and from the starting structure too where the guess goes far. A few collinear magnetic orders are tried wherever a moment survives, and the relaxation keeps the starting symmetry unless such an order lowers it. All this is at 0 K, for perfectly ordered crystals, without zero-point energy, spin–orbit coupling or a Hubbard U. VASP gives the energies, forces and stresses, and our own optimiser moves the atoms and the cell, with the stress corrected for the finite cutoff."}, "values": {"volume_Å3_per_atom": 11.31, "density_g_per_cm3": 5.35, "formation_energy_eV_per_atom": -0.533, "band_gap_eV": 0.0, "magnetic_order": "none"}, "structure": {"cell": {"a": 7.335, "c": 4.204}, "sites": [["La", "4g", 0.183, 0.683, 0], ["B", "4e", 0, 0, 0.2064], ["B", "4h", 0.4109, 0.9109, 0.5], ["B", "8j", 0.0388, 0.1729, 0.5]], "relaxed_in": "rVV10", "starting_structure": "a measured one from the Crystallography Open Database", "before_relaxation": {"space_group": "P4/mbm", "cell": {"a": 7.324, "c": 4.181}, "sites": [["La", "4g", 0.1834, 0.6834, 0], ["B", "4e", 0, 0, 0.2088], ["B", "4h", 0.4116, 0.9116, 0.5], ["B", "8j", 0.0394, 0.1743, 0.5]]}}, "measured": ["Measured at an unlisted temperature: a = 7.324 Å and c = 4.181 Å (Kato et al., Acta Crystallographica B, 1974; COD 2105437). The relaxed volume is 0.8% larger. In the measured cell, the relaxed fractional coordinates put every atom within 0.02 Å of its measured place."], "notes_on_the_results": {"notes": ["Relaxed LaB₄: space group P4/mbm, 20 atoms in the primitive cell, 11.31 Å³ per atom, 5.35 g/cm³", "Neighbours: La has 18 B at 2.82 to 3.16 Å and 5 La at 3.80 Å. B1 has 5 B (1 at 1.74 and 4 at 1.79 Å) and 4 La at 2.82 Å. B2 has 3 B (2 at 1.78 and 1 at 1.85 Å) and 6 La (4 at 2.98 and 2 at 3.16 Å). B3 has 5 B (1 at 1.78, 2 at 1.79 and 2 at 1.84 Å) and 4 La (2 at 2.86 and 2 at 2.93 Å).", "Formation energy: −0.533 eV per atom, from double hcp La (space group P6_3/mmc) and α-rhombohedral B (space group R-3m).", "Magnetism: no moments survive from a start with parallel spins.", "Band gap (rVV10): none, as the valence and conduction bands overlap, by at least 0.59 eV. The density of states at the Fermi level, averaged over about 0.1 eV, is 0.12 per eV per atom."]}, "run_times": {"this_calculation": ["VASP, rVV10 single point, 2 runs (20 atoms): 85 s (24 k-points, spin-polarised, light settings) and 1.9 min (192 k-points) on 32 vCPUs (AMD EPYC).", "The learned potential PET-OMat, finite-difference Hessian to precondition DFT's relaxation (20 atoms): 12 s on 4 vCPUs (AMD EPYC).", "VASP, rVV10 relaxation (20 atoms, 80 k-points, 4 steps): 6.1 min on 32 vCPUs (AMD EPYC).", "VASP, rVV10 single point with band energies (20 atoms, 192 k-points, bands at 301 k-points): 15 min on 32 vCPUs (AMD EPYC).", "Together these used 13 vCPU-hours."]}}